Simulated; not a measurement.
{"formula": "Sc2MgRh4In", "space_group": "R-3m", "property": "Bader charges", "method": {"name": "r²SCAN, with Bader's analysis of the density", "program": "our DFT code", "known_error": "In our tests on over 100 crystals, our DFT code's and VASP's mean charges of an element differed by 0.01 e in the median, and by about 0.3 e at most, in perchlorates, where our DFT code's match a calculation with all the electrons."}, "notes": ["Sites are numbered by element in the order of the structure's list, and are given only where an element's atoms differ by 0.05 e or more.", "A Bader charge is not an oxidation state: in a salt it's usually smaller, and in an alloy it also counts how the atoms share the space.", "Our own script averages the atoms' charges, and gives any maximum of the density on a bond between two like atoms of a non-metal or metalloid to those atoms.", "Electrons between the atoms, as in an electride, count as an atom's unless the density has a maximum there."], "structure": {"cell": {"a": 4.492, "c": 21.976}, "sites": [["Sc", "6c", 0, 0, 0.2507], ["Mg", "3a", 0, 0, 0], ["Rh", "6c", 0, 0, 0.124], ["Rh", "6c", 0, 0, 0.3741], ["In", "3b", 0, 0, 0.5]], "relaxed_in": "r²SCAN", "starting_structure": "a calculated one from the Alexandria database"}, "values": {"mean_charges_e": {"Sc": 1.59, "Mg": 1.58, "Rh": -1.3, "In": 0.44}, "charges_of_unlike_sites_e": {"Rh1": -1.18, "Rh2": -1.42}, "mean_basin_volumes_Å3": {"Sc": 9.8, "Mg": 5.3, "Rh": 21.8, "In": 15.8}}, "ground_state": {"method": "r²SCAN", "program": "our DFT code", "energy_above_hull_meV_per_atom": 0, "magnetic_order": "none"}, "run_times": {"this_property": ["Our DFT code, r²SCAN single point with Bader charges (8 atoms, 864 k-points): 23 s on 4 vCPUs (AMD EPYC)."]}}